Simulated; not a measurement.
{"formula": "Rb2LiCu3F12", "space_group": "R-3m", "property": "magnetic ground state among collinear orders", "method": {"name": "r²SCAN", "program": "dft", "known_error": "On insulators without a U in our tests, it told rightly whether a magnet has a net moment or is an antiferromagnet in 124 of 135, missed measured ordered moments by 0.4 μB on average, and gave an order to 9 of 22 that really have none. Its competing phases and elements may have used any of our builds. Put on one zero, their energies agreed within 0.13 meV per atom in nine of ten, but about one magnetic run in fifty ended in another state."}, "notes": ["The moments are spins alone, and a site's is that within a sphere whose radius is about 0.4 of its atom's shortest bond.", "A label such as F1 counts that element's sites, in the structure's order."], "caution": "Some of these results are doubtful; see the notes after them.", "values": {"magnetic_order": "antiferromagnetic", "kind_of_order_is_decided_in_this_method": true, "net_moment_μB_per_formula_unit": 0.0, "site_moments_μB": {"Cu": [1.16, -1.16], "F1": [0.21, -0.21, 0.0], "F2": [0.13, -0.13]}, "list_of_orders": [{"order": "the ground state's order (spins opposed in 2/3 of the Cu–Cu pairs at 3.54 Å and half at 6.13 Å)", "energy_meV_per_magnetic_atom": -77}, {"order": "spins opposed in 2/3 of the Cu–Cu pairs at 3.54 Å and 2/3 at 6.13 Å", "energy_meV_per_magnetic_atom": -76}, {"order": "spins opposed in 2/3 of the Cu–Cu pairs at 3.54 Å and 1/3 at 6.13 Å", "energy_meV_per_magnetic_atom": -76}, {"order": "spins opposed in 1/3 of the Cu–Cu pairs at 3.54 Å and half at 6.13 Å", "energy_meV_per_magnetic_atom": -40}, {"order": "parallel spins", "energy_meV_per_magnetic_atom": 0}]}, "structure": {"cell": {"a": 7.1, "c": 17.269}, "sites": [["Rb", "6c", 0, 0, 0.3681], ["Li", "3a", 0, 0, 0], ["Cu", "9d", 0.5, 0, 0.5], ["F", "18h", 0.1304, 0.8696, 0.1862], ["F", "18h", 0.1384, 0.8616, 0.9381]], "relaxed_in": "r²SCAN", "starting_structure": "a calculated one from the Alexandria database"}, "ground_state": {"method": "r²SCAN", "program": "dft", "energy_above_hull_meV_per_atom": 4}, "notes_on_the_results": {"notes": ["By their coarse meshes of k-points, the list's energies can be several meV off.", "Spins are opposed in 2/3 of the Cu–Cu pairs at 3.55 Å.", "This is the lowest state found from eight collinear starts. The list's distances and energies, per Cu, are from rougher runs with fewer k-points, on the structure relaxed from parallel spins. With the two compared states relaxed and with the full k-points, this state lies 91 meV per Cu below parallel spins. In rougher runs, whose k-points may differ, another magnetic order lies only 0.6 meV per Cu above the one that is given, and has a gap in r²SCAN that is about 0.4 eV narrower. The list leaves out further states, from −2.8 up.", "By our own fit to the orders' energies, the Cu–Cu pairs at 3.54 Å favour opposed spins, yet this order has 1/3 of them parallel. So a non-collinear order, which this search leaves out, is likely to be lower on the undistorted crystal, although this order's distortion can make up for that.", "In its magnetic order, a distortion shifts atoms by up to 0.05 Å, which is averaged out in the structure that is given.", "Without a U, the gap in r²SCAN of a compound with moments on an open d shell can be several times too narrow."]}}